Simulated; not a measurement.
{"material": "amorphous Hf₀.₉Si₀.₁O₂ on GaN", "family": "amorphous insulators on GaN and silicon carbide", "design": {"channel": "GaN", "host": "Hf", "guest": "Si", "share": 0.1, "nitrogen": 0}, "what": "one periodic stack of amorphous Hf₀.₉Si₀.₁O₂ and GaN(0001), with two interfaces", "formula": "Ga120Hf32H18N120O81Si4", "method": "Quenched from the melt with the learned potential PET-MAD, and partly relaxed in r²SCAN with the channel's inner planes held. The barriers use this stack's line-up, HSE06 edges for the channel, and dielectric-dependent PBE0 edges for the vibrating glass. The channel is two mirrored halves, whose backs are capped with hydrogen and face each other across a gap.", "check_against_measurements": {"summary": "Barriers for holes were compared with 18 photoemission values from three groups, mostly of simple oxides on GaN. A change of insulator within one group's values was 0.63 eV off, against 1.03 eV for predicting no change, but among the metal oxides alone it was hardly better than predicting no change. Barriers for electrons failed the same check (1.6 eV off, no better than no change), and oxynitrides, the interface's own dipole and the other properties are unchecked.", "properties": {"barrier for holes": {"bar": "missed, with an error in a change of 0.63 eV, where 0.5 was allowed and predicting no change gives 1.03", "least_change_taken_as_resolved": "0.65 eV"}}, "failed": {"barrier for electrons": "an error in a change of 1.63 eV, against a bar of 0.50 and 1.60 for predicting no change"}}, "known_limit": "Against 12 measured cases on GaN and SiC, ten of this method's conduction edges were within about 0.8 eV, as often high as low. MgO's was about 3 eV too low, and that of an oxide of Al and Ti 1.5 eV too high. So a change in the barrier for electrons between insulators was no better than predicting none.", "caveats": ["By our own rule, a cell is partly crystallised if its cations' strongest Bragg peak is over half a perfect crystal's. Glassy ones have 0.15 to 0.4 of it, and some lie between.", "The hybrid's gaps of these glasses can miss those of real films by about 2 eV either way. Silica's is 9.9 eV against a measured 8.9 (Afanas'ev and Stesmans, 2000), and MgO's barriers on GaN are 2.3 eV for holes and 0.1 for electrons, against a measured 1.2 and 2.8 (Supardan and colleagues, 2019)."], "against_photoemission": "This very pair wasn't compared. In the check's HfO₂ on GaN, the barrier for holes is 0.31 eV above the median of 2 series of measurements (whose values span 1.3 eV). This design may miss by another amount.", "quench_ps": 13.8, "partly_crystallised": false, "strongest_bragg_peak_of_the_cations": 0.231, "barriers_ev": {"electrons": 2.019, "holes": 1.304}, "r2scan_gap_at_one_k_point_ev": 2.424, "largest_force_left_ev_angstrom": 0.206, "structure_from_learned_potential": {"lattice_angstrom": [[9.567, 5.524, 0.0], [-9.567, 5.524, 0.0], [0.0, 0.0, 44.561]], "sites_fractional": [["Ga", 0.0015, 0.5078, 0.6298], ["Ga", 0.1691, 0.84, 0.6315], ["Ga", 0.9974, 0.9982, 0.6268], ["Ga", 0.1688, 0.3335, 0.6265], ["Ga", 0.3354, 0.6711, 0.6308], ["Ga", 0.3338, 0.1658, 0.6292], ["Ga", 0.4975, 0.4977, 0.6309], ["Ga", 0.6719, 0.8376, 0.6268], ["Ga", 0.5086, 0.0023, 0.6337], ["Ga", 0.6644, 0.334, 0.6307], ["Ga", 0.8328, 0.6712, 0.6287], ["Ga", 0.8392, 0.1739, 0.6304], ["N", 0.1701, 0.673, 0.6159], ["N", 0.3409, 0.0008, 0.6168], ["N", 0.1674, 0.1632, 0.6137], ["N", 0.3351, 0.5046, 0.6157], ["N", 0.5026, 0.8358, 0.6158], ["N", 0.4996, 0.3325, 0.6151], ["N", 0.6637, 0.665, 0.6148], ["N", 0.836, 0.0081, 0.6142], ["N", 0.6704, 0.1703, 0.6168], ["N", 0.8305, 0.5015, 0.616], ["N", 0.0018, 0.8321, 0.6143], ["N", 0.0019, 0.3407, 0.6151], ["Ga", 0.1674, 0.6679, 0.572], ["Ga", 0.3348, 0.9996, 0.5724], ["Ga", 0.1673, 0.1659, 0.5706], ["Ga", 0.3345, 0.5017, 0.5716], ["Ga", 0.4996, 0.834, 0.5718], ["Ga", 0.5001, 0.3332, 0.5715], ["Ga", 0.6658, 0.6655, 0.5712], ["Ga", 0.8339, 0.0018, 0.5707], ["Ga", 0.6666, 0.1667, 0.5723], ["Ga", 0.8327, 0.4998, 0.5718], ["Ga", 0.0008, 0.8325, 0.5709], ["Ga", 0.9996, 0.3343, 0.5713], ["N", 0.0, 0.5, 0.557], ["N", 0.1667, 0.8333, 0.557], ["N", 0.0, 0.0, 0.557], ["N", 0.1667, 0.3333, 0.557], ["N", 0.3333, 0.6667, 0.557], ["N", 0.3333, 0.1667, 0.557], ["N", 0.5, 0.5, 0.557], ["N", 0.6667, 0.8333, 0.557], ["N", 0.5, 0.0, 0.557], ["N", 0.6667, 0.3333, 0.557], ["N", 0.8333, 0.6667, 0.557], ["N", 0.8333, 0.1667, 0.557], ["Ga", 0.0, 0.5, 0.5131], ["Ga", 0.1667, 0.8333, 0.5131], ["Ga", 0.0, 0.0, 0.5131], ["Ga", 0.1667, 0.3333, 0.5131], ["Ga", 0.3333, 0.6667, 0.5131], ["Ga", 0.3333, 0.1667, 0.5131], ["Ga", 0.5, 0.5, 0.5131], ["Ga", 0.6667, 0.8333, 0.5131], ["Ga", 0.5, 0.0, 0.5131], ["Ga", 0.6667, 0.3333, 0.5131], ["Ga", 0.8333, 0.6667, 0.5131], ["Ga", 0.8333, 0.1667, 0.5131], ["N", 0.1667, 0.6667, 0.4987], ["N", 0.3333, 1.0, 0.4987], ["N", 0.1667, 0.1667, 0.4987], ["N", 0.3333, 0.5, 0.4987], ["N", 0.5, 0.8333, 0.4987], ["N", 0.5, 0.3333, 0.4987], ["N", 0.6667, 0.6667, 0.4987], ["N", 0.8333, 1.0, 0.4987], ["N", 0.6667, 0.1667, 0.4987], ["N", 0.8333, 0.5, 0.4987], ["N", 0.0, 0.8333, 0.4987], ["N", 1.0, 0.3333, 0.4987], ["Ga", 0.1667, 0.6667, 0.4548], ["Ga", 0.3333, 1.0, 0.4548], ["Ga", 0.1667, 0.1667, 0.4548], ["Ga", 0.3333, 0.5, 0.4548], ["Ga", 0.5, 0.8333, 0.4548], ["Ga", 0.5, 0.3333, 0.4548], ["Ga", 0.6667, 0.6667, 0.4548], ["Ga", 0.8333, 1.0, 0.4548], ["Ga", 0.6667, 0.1667, 0.4548], ["Ga", 0.8333, 0.5, 0.4548], ["Ga", 0.0, 0.8333, 0.4548], ["Ga", 1.0, 0.3333, 0.4548], ["N", 0.0, 0.5, 0.4404], ["N", 0.1667, 0.8333, 0.4404], ["N", 0.0, 0.0, 0.4404], ["N", 0.1667, 0.3333, 0.4404], ["N", 0.3333, 0.6667, 0.4404], ["N", 0.3333, 0.1667, 0.4404], ["N", 0.5, 0.5, 0.4404], ["N", 0.6667, 0.8333, 0.4404], ["N", 0.5, 0.0, 0.4404], ["N", 0.6667, 0.3333, 0.4404], ["N", 0.8333, 0.6667, 0.4404], ["N", 0.8333, 0.1667, 0.4404], ["Ga", 0.0, 0.5, 0.3965], ["Ga", 0.1667, 0.8333, 0.3965], ["Ga", 0.0, 0.0, 0.3965], ["Ga", 0.1667, 0.3333, 0.3965], ["Ga", 0.3333, 0.6667, 0.3965], ["Ga", 0.3333, 0.1667, 0.3965], ["Ga", 0.5, 0.5, 0.3965], ["Ga", 0.6667, 0.8333, 0.3965], ["Ga", 0.5, 0.0, 0.3965], ["Ga", 0.6667, 0.3333, 0.3965], ["Ga", 0.8333, 0.6667, 0.3965], ["Ga", 0.8333, 0.1667, 0.3965], ["N", 0.1667, 0.6667, 0.3821], ["N", 0.3333, 1.0, 0.3821], ["N", 0.1667, 0.1667, 0.3821], ["N", 0.3333, 0.5, 0.3821], ["N", 0.5, 0.8333, 0.3821], ["N", 0.5, 0.3333, 0.3821], ["N", 0.6667, 0.6667, 0.3821], ["N", 0.8333, 1.0, 0.3821], ["N", 0.6667, 0.1667, 0.3821], ["N", 0.8333, 0.5, 0.3821], ["N", 0.0, 0.8333, 0.3821], ["N", 1.0, 0.3333, 0.3821], ["H", 0.3333, 1.0, 0.3593], ["H", 0.1667, 0.1667, 0.3593], ["H", 0.3333, 0.5, 0.3593], ["H", 0.5, 0.8333, 0.3593], ["H", 0.6667, 0.6667, 0.3593], ["H", 0.6667, 0.1667, 0.3593], ["H", 0.8333, 0.5, 0.3593], ["H", 0.0, 0.8333, 0.3593], ["H", 1.0, 0.3333, 0.3593], ["Ga", 0.9978, 0.4992, 0.0017], ["Ga", 0.1668, 0.8367, 0.0007], ["Ga", 0.0026, 0.0011, 0.999], ["Ga", 0.1635, 0.332, 0.9996], ["Ga", 0.3306, 0.6661, 0.0009], ["Ga", 0.333, 0.17, 0.0018], ["Ga", 0.5034, 0.5052, 0.0001], ["Ga", 0.6657, 0.8342, 0.9996], ["Ga", 0.4966, 0.9975, 0.0002], ["Ga", 0.6669, 0.3365, 0.9987], ["Ga", 0.8347, 0.6684, 0.001], ["Ga", 0.8336, 0.1697, 0.0001], ["N", 0.1636, 0.6684, 0.0148], ["N", 0.3345, 0.0031, 0.0148], ["N", 0.1657, 0.1668, 0.0149], ["N", 0.3325, 0.4988, 0.0134], ["N", 0.5, 0.8331, 0.0147], ["N", 0.5013, 0.3366, 0.0141], ["N", 0.6672, 0.6705, 0.0149], ["N", 0.8346, 0.0015, 0.013], ["N", 0.6647, 0.1673, 0.0131], ["N", 0.8299, 0.5003, 0.015], ["N", 0.0013, 0.8363, 0.0145], ["N", 0.9985, 0.3322, 0.0154], ["Ga", 0.1661, 0.6669, 0.0584], ["Ga", 0.3337, 0.0003, 0.0585], ["Ga", 0.1661, 0.1666, 0.0583], ["Ga", 0.3332, 0.4994, 0.0578], ["Ga", 0.5004, 0.8333, 0.0583], ["Ga", 0.5009, 0.3341, 0.0581], ["Ga", 0.6667, 0.6673, 0.0584], ["Ga", 0.8338, 0.0001, 0.0576], ["Ga", 0.6666, 0.1671, 0.0577], ["Ga", 0.8325, 0.4998, 0.0584], ["Ga", 0.0003, 0.8341, 0.0583], ["Ga", 1.0, 0.3329, 0.0586], ["N", 0.0, 0.5, 0.0726], ["N", 0.1667, 0.8333, 0.0726], ["N", 0.0, 0.0, 0.0726], ["N", 0.1667, 0.3333, 0.0726], ["N", 0.3333, 0.6667, 0.0726], ["N", 0.3333, 0.1667, 0.0726], ["N", 0.5, 0.5, 0.0726], ["N", 0.6667, 0.8333, 0.0726], ["N", 0.5, 0.0, 0.0726], ["N", 0.6667, 0.3333, 0.0726], ["N", 0.8333, 0.6667, 0.0726], ["N", 0.8333, 0.1667, 0.0726], ["Ga", 0.0, 0.5, 0.1166], ["Ga", 0.1667, 0.8333, 0.1166], ["Ga", 0.0, 0.0, 0.1166], ["Ga", 0.1667, 0.3333, 0.1166], ["Ga", 0.3333, 0.6667, 0.1166], ["Ga", 0.3333, 0.1667, 0.1166], ["Ga", 0.5, 0.5, 0.1166], ["Ga", 0.6667, 0.8333, 0.1166], ["Ga", 0.5, 0.0, 0.1166], ["Ga", 0.6667, 0.3333, 0.1166], ["Ga", 0.8333, 0.6667, 0.1166], ["Ga", 0.8333, 0.1667, 0.1166], ["N", 0.1667, 0.6667, 0.1309], ["N", 0.3333, 1.0, 0.1309], ["N", 0.1667, 0.1667, 0.1309], ["N", 0.3333, 0.5, 0.1309], ["N", 0.5, 0.8333, 0.1309], ["N", 0.5, 0.3333, 0.1309], ["N", 0.6667, 0.6667, 0.1309], ["N", 0.8333, 1.0, 0.1309], ["N", 0.6667, 0.1667, 0.1309], ["N", 0.8333, 0.5, 0.1309], ["N", 0.0, 0.8333, 0.1309], ["N", 1.0, 0.3333, 0.1309], ["Ga", 0.1667, 0.6667, 0.1748], ["Ga", 0.3333, 1.0, 0.1748], ["Ga", 0.1667, 0.1667, 0.1748], ["Ga", 0.3333, 0.5, 0.1748], ["Ga", 0.5, 0.8333, 0.1748], ["Ga", 0.5, 0.3333, 0.1748], ["Ga", 0.6667, 0.6667, 0.1748], ["Ga", 0.8333, 1.0, 0.1748], ["Ga", 0.6667, 0.1667, 0.1748], ["Ga", 0.8333, 0.5, 0.1748], ["Ga", 0.0, 0.8333, 0.1748], ["Ga", 1.0, 0.3333, 0.1748], ["N", 0.0, 0.5, 0.1892], ["N", 0.1667, 0.8333, 0.1892], ["N", 0.0, 0.0, 0.1892], ["N", 0.1667, 0.3333, 0.1892], ["N", 0.3333, 0.6667, 0.1892], ["N", 0.3333, 0.1667, 0.1892], ["N", 0.5, 0.5, 0.1892], ["N", 0.6667, 0.8333, 0.1892], ["N", 0.5, 0.0, 0.1892], ["N", 0.6667, 0.3333, 0.1892], ["N", 0.8333, 0.6667, 0.1892], ["N", 0.8333, 0.1667, 0.1892], ["Ga", 0.0, 0.5, 0.2331], ["Ga", 0.1667, 0.8333, 0.2331], ["Ga", 0.0, 0.0, 0.2331], ["Ga", 0.1667, 0.3333, 0.2331], ["Ga", 0.3333, 0.6667, 0.2331], ["Ga", 0.3333, 0.1667, 0.2331], ["Ga", 0.5, 0.5, 0.2331], ["Ga", 0.6667, 0.8333, 0.2331], ["Ga", 0.5, 0.0, 0.2331], ["Ga", 0.6667, 0.3333, 0.2331], ["Ga", 0.8333, 0.6667, 0.2331], ["Ga", 0.8333, 0.1667, 0.2331], ["N", 0.1667, 0.6667, 0.2475], ["N", 0.3333, 1.0, 0.2475], ["N", 0.1667, 0.1667, 0.2475], ["N", 0.3333, 0.5, 0.2475], ["N", 0.5, 0.8333, 0.2475], ["N", 0.5, 0.3333, 0.2475], ["N", 0.6667, 0.6667, 0.2475], ["N", 0.8333, 1.0, 0.2475], ["N", 0.6667, 0.1667, 0.2475], ["N", 0.8333, 0.5, 0.2475], ["N", 0.0, 0.8333, 0.2475], ["N", 1.0, 0.3333, 0.2475], ["H", 0.3333, 1.0, 0.2704], ["H", 0.1667, 0.1667, 0.2704], ["H", 0.3333, 0.5, 0.2704], ["H", 0.5, 0.8333, 0.2704], ["H", 0.6667, 0.6667, 0.2704], ["H", 0.6667, 0.1667, 0.2704], ["H", 0.8333, 0.5, 0.2704], ["H", 0.0, 0.8333, 0.2704], ["H", 1.0, 0.3333, 0.2704], ["O", 0.0552, 0.2537, 0.7618], ["Hf", 0.6505, 0.9954, 0.932], ["O", 0.3816, 0.3925, 0.9055], ["O", 0.696, 0.9881, 0.7186], ["Hf", 0.8328, 0.3689, 0.9313], ["O", 0.7011, 0.6528, 0.8533], ["O", 0.5367, 0.517, 0.9583], ["Hf", 0.1, 0.1417, 0.8552], ["O", 0.636, 0.4765, 0.7223], ["O", 0.5625, 0.007, 0.6736], ["O", 0.46, 0.9282, 0.7802], ["O", 0.8714, 0.2077, 0.6732], ["Hf", 0.7791, 0.3036, 0.8222], ["O", 0.4183, 0.3704, 0.8409], ["Hf", 0.9942, 0.1683, 0.9323], ["O", 0.818, 0.1919, 0.7471], ["O", 0.9106, 0.9938, 0.8485], ["Hf", 0.392, 0.7457, 0.868], ["O", 0.3584, 0.3949, 0.7839], ["O", 0.171, 0.8606, 0.6735], ["O", 0.1601, 0.6108, 0.7371], ["O", 0.1262, 0.2987, 0.9599], ["Hf", 0.073, 0.4799, 0.8804], ["Hf", 0.8536, 0.6163, 0.8707], ["O", 0.2111, 0.5536, 0.7905], ["O", 0.8111, 0.681, 0.6711], ["O", 0.4038, 0.1527, 0.9067], ["Hf", 0.7044, 0.1698, 0.7058], ["O", 0.6581, 0.3354, 0.6733], ["O", 0.2014, 0.0338, 0.854], ["O", 0.0719, 0.3908, 0.7106], ["Hf", 0.7007, 0.6869, 0.9343], ["O", 0.8497, 0.7681, 0.8987], ["O", 0.9587, 0.3983, 0.799], ["O", 0.5629, 0.7077, 0.8967], ["O", 0.157, 0.7833, 0.7842], ["Hf", 0.165, 0.6916, 0.6957], ["O", 0.5806, 0.2338, 0.8442], ["O", 0.8541, 0.5817, 0.8203], ["O", 0.4528, 0.669, 0.734], ["O", 0.4743, 0.4574, 0.6708], ["Hf", 0.5066, 0.515, 0.8741], ["O", 0.0246, 0.014, 0.9567], ["O", 0.6552, 0.4962, 0.9035], ["O", 0.7381, 0.8962, 0.773], ["O", 0.6173, 0.5279, 0.7876], ["O", 0.0165, 0.1304, 0.7086], ["Hf", 0.2627, 0.441, 0.8195], ["Hf", 0.1906, 0.0324, 0.9319], ["O", 0.1483, 0.2887, 0.6657], ["Hf", 0.4723, 0.3233, 0.6988], ["O", 0.6655, 0.8349, 0.9567], ["O", 0.1939, 0.6183, 0.8448], ["Hf", 0.3382, 0.7136, 0.7619], ["Hf", 0.9848, 0.4, 0.7505], ["O", 0.1607, 0.2206, 0.8143], ["O", 0.672, 0.1722, 0.9064], ["O", 0.0528, 0.7506, 0.8535], ["Si", 0.0301, 0.2625, 0.6892], ["Hf", 0.8074, 0.5209, 0.6986], ["O", 0.9238, 0.5636, 0.7684], ["Hf", 0.4892, 0.3293, 0.8039], ["Hf", 0.1438, 0.0336, 0.6964], ["O", 0.9609, 0.4628, 0.9624], ["Hf", 0.0611, 0.6111, 0.8109], ["O", 0.4965, 0.7111, 0.7898], ["Hf", 0.3909, 0.0226, 0.7496], ["Hf", 0.2016, 0.2014, 0.768], ["O", 0.3445, 0.9072, 0.8563], ["Hf", 0.537, 0.8194, 0.6989], ["Si", 0.8185, 0.8209, 0.6884], ["O", 0.2435, 0.6512, 0.9011], ["O", 0.2899, 0.2204, 0.7249], ["O", 0.9856, 0.6808, 0.7163], ["O", 0.529, 0.1663, 0.7231], ["O", 0.6881, 0.3622, 0.7902], ["O", 0.7422, 0.1169, 0.8152], ["O", 0.6844, 0.7489, 0.7145], ["O", 0.4749, 0.9058, 0.9029], ["O", 0.9283, 0.5369, 0.9043], ["Hf", 0.6229, 0.6845, 0.7588], ["O", 0.0382, 0.0034, 0.7666], ["O", 0.8351, 0.6865, 0.9605], ["Si", 0.7812, 0.5491, 0.7862], ["O", 0.4838, 0.9668, 0.9585], ["O", 0.8214, 0.7083, 0.7697], ["O", 0.3211, 0.1522, 0.6709], ["O", 0.3673, 0.1511, 0.7809], ["O", 0.9724, 0.317, 0.9093], ["O", 0.3797, 0.8542, 0.7244], ["Si", 0.1908, 0.8918, 0.8654], ["Hf", 0.6158, 0.9227, 0.8028], ["O", 0.968, 0.9512, 0.6671], ["O", 0.6976, 0.8443, 0.6679], ["O", 0.3097, 0.6738, 0.9609], ["O", 0.8325, 0.3785, 0.7195], ["O", 0.6573, 0.3337, 0.9561], ["O", 0.814, 0.1535, 0.9567], ["O", 0.4025, 0.5874, 0.8486], ["O", 0.191, 0.8731, 0.9589], ["O", 0.3331, 0.1851, 0.9595], ["O", 0.1906, 0.8855, 0.9025], ["Hf", 0.5065, 0.1017, 0.8791], ["O", 0.5913, 0.87, 0.8475], ["Hf", 0.3043, 0.8051, 0.9348], ["Hf", 0.8905, 0.0534, 0.7463], ["Hf", 0.7511, 0.8514, 0.8716], ["O", 0.3404, 0.7012, 0.6727], ["O", 0.7998, 0.9933, 0.9065], ["O", 0.0017, 0.5505, 0.6701], ["O", 0.1319, 0.3505, 0.8584], ["Hf", 0.018, 0.7971, 0.7535], ["O", 0.2012, 0.948, 0.7309], ["Hf", 0.4883, 0.3426, 0.9328], ["O", 0.9066, 0.4401, 0.8545], ["O", 0.1113, 0.124, 0.9033], ["O", 0.9343, 0.883, 0.7176]]}, "structure_after_r2scan": {"lattice_angstrom": [[9.567, 5.524, 0.0], [-9.567, 5.524, 0.0], [0.0, 0.0, 44.561]], "sites_fractional": [["Ga", 0.0033, 0.5122, 0.6305], ["Ga", 0.1695, 0.8445, 0.6309], ["Ga", 0.9982, 0.0023, 0.6256], ["Ga", 0.168, 0.3296, 0.6294], ["Ga", 0.3362, 0.6747, 0.6307], ["Ga", 0.3376, 0.1687, 0.6292], ["Ga", 0.4984, 0.5012, 0.6305], ["Ga", 0.6722, 0.8398, 0.6263], ["Ga", 0.5098, 0.0054, 0.6334], ["Ga", 0.6661, 0.3384, 0.6314], ["Ga", 0.8336, 0.6731, 0.6283], ["Ga", 0.838, 0.1746, 0.6305], ["N", 0.1711, 0.6767, 0.6158], ["N", 0.3425, 0.0037, 0.6164], ["N", 0.1704, 0.1659, 0.6137], ["N", 0.3314, 0.5033, 0.6167], ["N", 0.5037, 0.8386, 0.6155], ["N", 0.5017, 0.3364, 0.6151], ["N", 0.6646, 0.6676, 0.6146], ["N", 0.8359, 0.0106, 0.6136], ["N", 0.6714, 0.1742, 0.6169], ["N", 0.8322, 0.5039, 0.6161], ["N", 0.0015, 0.8352, 0.614], ["N", 0.0046, 0.3425, 0.6166], ["Ga", 0.1675, 0.6683, 0.572], ["Ga", 0.3351, 0.0002, 0.5723], ["Ga", 0.168, 0.1669, 0.5706], ["Ga", 0.3332, 0.5008, 0.5722], ["Ga", 0.4996, 0.8345, 0.5717], ["Ga", 0.5006, 0.3337, 0.5716], ["Ga", 0.6659, 0.6658, 0.5711], ["Ga", 0.8336, 0.0021, 0.5704], ["Ga", 0.6668, 0.1674, 0.5724], ["Ga", 0.8327, 0.4998, 0.5719], ["Ga", 0.0007, 0.8328, 0.5708], ["Ga", 0.0006, 0.3348, 0.5721], ["N", 0.0, 0.5, 0.557], ["N", 0.1667, 0.8333, 0.557], ["N", 0.0, 0.0, 0.557], ["N", 0.1667, 0.3333, 0.557], ["N", 0.3333, 0.6667, 0.557], ["N", 0.3333, 0.1667, 0.557], ["N", 0.5, 0.5, 0.557], ["N", 0.6667, 0.8333, 0.557], ["N", 0.5, 0.0, 0.557], ["N", 0.6667, 0.3333, 0.557], ["N", 0.8333, 0.6667, 0.557], ["N", 0.8333, 0.1667, 0.557], ["Ga", 0.0, 0.5, 0.5131], ["Ga", 0.1667, 0.8333, 0.5131], ["Ga", 0.0, 0.0, 0.5131], ["Ga", 0.1667, 0.3333, 0.5131], ["Ga", 0.3333, 0.6667, 0.5131], ["Ga", 0.3333, 0.1667, 0.5131], ["Ga", 0.5, 0.5, 0.5131], ["Ga", 0.6667, 0.8333, 0.5131], ["Ga", 0.5, 0.0, 0.5131], ["Ga", 0.6667, 0.3333, 0.5131], ["Ga", 0.8333, 0.6667, 0.5131], ["Ga", 0.8333, 0.1667, 0.5131], ["N", 0.1667, 0.6667, 0.4987], ["N", 0.3333, 1.0, 0.4987], ["N", 0.1667, 0.1667, 0.4987], ["N", 0.3333, 0.5, 0.4987], ["N", 0.5, 0.8333, 0.4987], ["N", 0.5, 0.3333, 0.4987], ["N", 0.6667, 0.6667, 0.4987], ["N", 0.8333, 1.0, 0.4987], ["N", 0.6667, 0.1667, 0.4987], ["N", 0.8333, 0.5, 0.4987], ["N", 0.0, 0.8333, 0.4987], ["N", 1.0, 0.3333, 0.4987], ["Ga", 0.1667, 0.6667, 0.4548], ["Ga", 0.3333, 1.0, 0.4548], ["Ga", 0.1667, 0.1667, 0.4548], ["Ga", 0.3333, 0.5, 0.4548], ["Ga", 0.5, 0.8333, 0.4548], ["Ga", 0.5, 0.3333, 0.4548], ["Ga", 0.6667, 0.6667, 0.4548], ["Ga", 0.8333, 1.0, 0.4548], ["Ga", 0.6667, 0.1667, 0.4548], ["Ga", 0.8333, 0.5, 0.4548], ["Ga", 0.0, 0.8333, 0.4548], ["Ga", 1.0, 0.3333, 0.4548], ["N", 0.0, 0.5, 0.4404], ["N", 0.1667, 0.8333, 0.4404], ["N", 0.0, 0.0, 0.4404], ["N", 0.1667, 0.3333, 0.4404], ["N", 0.3333, 0.6667, 0.4404], ["N", 0.3333, 0.1667, 0.4404], ["N", 0.5, 0.5, 0.4404], ["N", 0.6667, 0.8333, 0.4404], ["N", 0.5, 0.0, 0.4404], ["N", 0.6667, 0.3333, 0.4404], ["N", 0.8333, 0.6667, 0.4404], ["N", 0.8333, 0.1667, 0.4404], ["Ga", 0.0, 0.5, 0.3965], ["Ga", 0.1667, 0.8333, 0.3965], ["Ga", 0.0, 0.0, 0.3965], ["Ga", 0.1667, 0.3333, 0.3965], ["Ga", 0.3333, 0.6667, 0.3965], ["Ga", 0.3333, 0.1667, 0.3965], ["Ga", 0.5, 0.5, 0.3965], ["Ga", 0.6667, 0.8333, 0.3965], ["Ga", 0.5, 0.0, 0.3965], ["Ga", 0.6667, 0.3333, 0.3965], ["Ga", 0.8333, 0.6667, 0.3965], ["Ga", 0.8333, 0.1667, 0.3965], ["N", 0.1667, 0.6667, 0.3821], ["N", 0.3333, 1.0, 0.3821], ["N", 0.1667, 0.1667, 0.3821], ["N", 0.3333, 0.5, 0.3821], ["N", 0.5, 0.8333, 0.3821], ["N", 0.5, 0.3333, 0.3821], ["N", 0.6667, 0.6667, 0.3821], ["N", 0.8333, 1.0, 0.3821], ["N", 0.6667, 0.1667, 0.3821], ["N", 0.8333, 0.5, 0.3821], ["N", 0.0, 0.8333, 0.3821], ["N", 1.0, 0.3333, 0.3821], ["H", 0.3333, 1.0, 0.3593], ["H", 0.1667, 0.1667, 0.3593], ["H", 0.3333, 0.5, 0.3593], ["H", 0.5, 0.8333, 0.3593], ["H", 0.6667, 0.6667, 0.3593], ["H", 0.6667, 0.1667, 0.3593], ["H", 0.8333, 0.5, 0.3593], ["H", 0.0, 0.8333, 0.3593], ["H", 1.0, 0.3333, 0.3593], ["Ga", 0.9948, 0.4934, 0.0013], ["Ga", 0.1653, 0.8318, 0.0004], ["Ga", 0.0012, 0.9968, 0.9989], ["Ga", 0.1617, 0.3275, 0.9993], ["Ga", 0.3281, 0.6606, 0.0005], ["Ga", 0.3306, 0.1651, 0.0013], ["Ga", 0.5008, 0.4986, 0.9992], ["Ga", 0.6632, 0.827, 0.9996], ["Ga", 0.4937, 0.9913, 0.9996], ["Ga", 0.6644, 0.3312, 0.9986], ["Ga", 0.8327, 0.6634, 0.0007], ["Ga", 0.832, 0.1637, 0.0002], ["N", 0.1614, 0.6634, 0.0146], ["N", 0.3328, 0.9987, 0.0145], ["N", 0.1642, 0.1628, 0.0148], ["N", 0.3313, 0.4942, 0.0132], ["N", 0.4977, 0.8276, 0.0146], ["N", 0.499, 0.3315, 0.0139], ["N", 0.6646, 0.6639, 0.0146], ["N", 0.8323, 0.9954, 0.0131], ["N", 0.6627, 0.1619, 0.0129], ["N", 0.8278, 0.4957, 0.0149], ["N", 0.9995, 0.8315, 0.0142], ["N", 0.9971, 0.3275, 0.0153], ["Ga", 0.1658, 0.6664, 0.0583], ["Ga", 0.3336, 1.0, 0.0583], ["Ga", 0.166, 0.1663, 0.0582], ["Ga", 0.3331, 0.4988, 0.0576], ["Ga", 0.5, 0.8327, 0.0582], ["Ga", 0.5004, 0.3336, 0.0579], ["Ga", 0.6662, 0.6664, 0.0582], ["Ga", 0.8335, 0.9993, 0.0576], ["Ga", 0.6661, 0.1664, 0.0575], ["Ga", 0.8323, 0.4993, 0.0583], ["Ga", 0.0001, 0.8335, 0.0581], ["Ga", 0.9999, 0.3324, 0.0585], ["N", 0.0, 0.5, 0.0726], ["N", 0.1667, 0.8333, 0.0726], ["N", 0.0, 0.0, 0.0726], ["N", 0.1667, 0.3333, 0.0726], ["N", 0.3333, 0.6667, 0.0726], ["N", 0.3333, 0.1667, 0.0726], ["N", 0.5, 0.5, 0.0726], ["N", 0.6667, 0.8333, 0.0726], ["N", 0.5, 0.0, 0.0726], ["N", 0.6667, 0.3333, 0.0726], ["N", 0.8333, 0.6667, 0.0726], ["N", 0.8333, 0.1667, 0.0726], ["Ga", 0.0, 0.5, 0.1166], ["Ga", 0.1667, 0.8333, 0.1166], ["Ga", 0.0, 0.0, 0.1166], ["Ga", 0.1667, 0.3333, 0.1166], ["Ga", 0.3333, 0.6667, 0.1166], ["Ga", 0.3333, 0.1667, 0.1166], ["Ga", 0.5, 0.5, 0.1166], ["Ga", 0.6667, 0.8333, 0.1166], ["Ga", 0.5, 0.0, 0.1166], ["Ga", 0.6667, 0.3333, 0.1166], ["Ga", 0.8333, 0.6667, 0.1166], ["Ga", 0.8333, 0.1667, 0.1166], ["N", 0.1667, 0.6667, 0.1309], ["N", 0.3333, 1.0, 0.1309], ["N", 0.1667, 0.1667, 0.1309], ["N", 0.3333, 0.5, 0.1309], ["N", 0.5, 0.8333, 0.1309], ["N", 0.5, 0.3333, 0.1309], ["N", 0.6667, 0.6667, 0.1309], ["N", 0.8333, 1.0, 0.1309], ["N", 0.6667, 0.1667, 0.1309], ["N", 0.8333, 0.5, 0.1309], ["N", 0.0, 0.8333, 0.1309], ["N", 1.0, 0.3333, 0.1309], ["Ga", 0.1667, 0.6667, 0.1748], ["Ga", 0.3333, 1.0, 0.1748], ["Ga", 0.1667, 0.1667, 0.1748], ["Ga", 0.3333, 0.5, 0.1748], ["Ga", 0.5, 0.8333, 0.1748], ["Ga", 0.5, 0.3333, 0.1748], ["Ga", 0.6667, 0.6667, 0.1748], ["Ga", 0.8333, 1.0, 0.1748], ["Ga", 0.6667, 0.1667, 0.1748], ["Ga", 0.8333, 0.5, 0.1748], ["Ga", 0.0, 0.8333, 0.1748], ["Ga", 1.0, 0.3333, 0.1748], ["N", 0.0, 0.5, 0.1892], ["N", 0.1667, 0.8333, 0.1892], ["N", 0.0, 0.0, 0.1892], ["N", 0.1667, 0.3333, 0.1892], ["N", 0.3333, 0.6667, 0.1892], ["N", 0.3333, 0.1667, 0.1892], ["N", 0.5, 0.5, 0.1892], ["N", 0.6667, 0.8333, 0.1892], ["N", 0.5, 0.0, 0.1892], ["N", 0.6667, 0.3333, 0.1892], ["N", 0.8333, 0.6667, 0.1892], ["N", 0.8333, 0.1667, 0.1892], ["Ga", 0.0, 0.5, 0.2331], ["Ga", 0.1667, 0.8333, 0.2331], ["Ga", 0.0, 0.0, 0.2331], ["Ga", 0.1667, 0.3333, 0.2331], ["Ga", 0.3333, 0.6667, 0.2331], ["Ga", 0.3333, 0.1667, 0.2331], ["Ga", 0.5, 0.5, 0.2331], ["Ga", 0.6667, 0.8333, 0.2331], ["Ga", 0.5, 0.0, 0.2331], ["Ga", 0.6667, 0.3333, 0.2331], ["Ga", 0.8333, 0.6667, 0.2331], ["Ga", 0.8333, 0.1667, 0.2331], ["N", 0.1667, 0.6667, 0.2475], ["N", 0.3333, 1.0, 0.2475], ["N", 0.1667, 0.1667, 0.2475], ["N", 0.3333, 0.5, 0.2475], ["N", 0.5, 0.8333, 0.2475], ["N", 0.5, 0.3333, 0.2475], ["N", 0.6667, 0.6667, 0.2475], ["N", 0.8333, 1.0, 0.2475], ["N", 0.6667, 0.1667, 0.2475], ["N", 0.8333, 0.5, 0.2475], ["N", 0.0, 0.8333, 0.2475], ["N", 1.0, 0.3333, 0.2475], ["H", 0.3333, 1.0, 0.2704], ["H", 0.1667, 0.1667, 0.2704], ["H", 0.3333, 0.5, 0.2704], ["H", 0.5, 0.8333, 0.2704], ["H", 0.6667, 0.6667, 0.2704], ["H", 0.6667, 0.1667, 0.2704], ["H", 0.8333, 0.5, 0.2704], ["H", 0.0, 0.8333, 0.2704], ["H", 1.0, 0.3333, 0.2704], ["O", 0.065, 0.2718, 0.7654], ["Hf", 0.6459, 0.9787, 0.933], ["O", 0.3695, 0.3702, 0.9043], ["O", 0.6755, 0.0011, 0.7242], ["Hf", 0.8223, 0.353, 0.9313], ["O", 0.6863, 0.6327, 0.8522], ["O", 0.5282, 0.5008, 0.9573], ["Hf", 0.0843, 0.1162, 0.855], ["O", 0.6355, 0.4973, 0.7226], ["O", 0.5652, 0.0171, 0.6735], ["O", 0.4537, 0.9192, 0.7794], ["O", 0.8633, 0.2015, 0.6734], ["Hf", 0.7787, 0.27, 0.8186], ["O", 0.4702, 0.3305, 0.8447], ["Hf", 0.9924, 0.1592, 0.9324], ["O", 0.8281, 0.2225, 0.7461], ["O", 0.8944, 0.9723, 0.8469], ["Hf", 0.3813, 0.7071, 0.8671], ["O", 0.3415, 0.391, 0.7859], ["O", 0.171, 0.8773, 0.6726], ["O", 0.1732, 0.6101, 0.7321], ["O", 0.1237, 0.2912, 0.9595], ["Hf", 0.0481, 0.4602, 0.8789], ["Hf", 0.8351, 0.5906, 0.869], ["O", 0.1927, 0.558, 0.7848], ["O", 0.8167, 0.6913, 0.6702], ["O", 0.3971, 0.1332, 0.9064], ["Hf", 0.7069, 0.1889, 0.7061], ["O", 0.6596, 0.3473, 0.674], ["O", 0.1794, 0.0008, 0.8538], ["O", 0.0718, 0.3838, 0.7087], ["Hf", 0.6925, 0.6691, 0.9337], ["O", 0.8349, 0.7467, 0.8976], ["O", 0.9853, 0.3789, 0.808], ["O", 0.5391, 0.6808, 0.8932], ["O", 0.1363, 0.7825, 0.7836], ["Hf", 0.174, 0.7121, 0.6947], ["O", 0.6145, 0.1521, 0.8453], ["O", 0.8577, 0.5979, 0.8186], ["O", 0.4621, 0.6761, 0.7297], ["O", 0.4746, 0.4684, 0.6705], ["Hf", 0.4914, 0.4853, 0.8716], ["O", 0.0225, 0.0053, 0.9568], ["O", 0.6448, 0.4761, 0.9027], ["O", 0.7331, 0.8738, 0.7727], ["O", 0.6186, 0.5246, 0.7856], ["O", 0.9866, 0.1171, 0.714], ["Hf", 0.1896, 0.4093, 0.8164], ["Hf", 0.1869, 0.0186, 0.9312], ["O", 0.1291, 0.2493, 0.6676], ["Hf", 0.4745, 0.3357, 0.6983], ["O", 0.6573, 0.8154, 0.957], ["O", 0.1786, 0.5843, 0.8422], ["Hf", 0.3425, 0.712, 0.7585], ["Hf", 0.0096, 0.4182, 0.7489], ["O", 0.1581, 0.2038, 0.8155], ["O", 0.6615, 0.1512, 0.9098], ["O", 0.0471, 0.7197, 0.855], ["Si", 0.0143, 0.2434, 0.6909], ["Hf", 0.8196, 0.5437, 0.7007], ["O", 0.9125, 0.5165, 0.7724], ["Hf", 0.4787, 0.3334, 0.8019], ["Hf", 0.1457, 0.0504, 0.6948], ["O", 0.9495, 0.4473, 0.9626], ["Hf", 0.0537, 0.6125, 0.8104], ["O", 0.4902, 0.6987, 0.7859], ["Hf", 0.3968, 0.0271, 0.7492], ["Hf", 0.1998, 0.2006, 0.766], ["O", 0.3319, 0.8755, 0.8568], ["Hf", 0.5476, 0.8383, 0.6979], ["Si", 0.8312, 0.8364, 0.6871], ["O", 0.2283, 0.6288, 0.8993], ["O", 0.2855, 0.2387, 0.7231], ["O", 0.9994, 0.6842, 0.72], ["O", 0.531, 0.1807, 0.7239], ["O", 0.6795, 0.3513, 0.7952], ["O", 0.7665, 0.0976, 0.7983], ["O", 0.7099, 0.7821, 0.7148], ["O", 0.4698, 0.8813, 0.903], ["O", 0.9156, 0.5182, 0.9038], ["Hf", 0.6252, 0.6741, 0.7544], ["O", 0.0233, 0.0087, 0.7672], ["O", 0.8263, 0.6714, 0.9601], ["Si", 0.7794, 0.5375, 0.7859], ["O", 0.4756, 0.9482, 0.9585], ["O", 0.8257, 0.6852, 0.7643], ["O", 0.3335, 0.164, 0.6708], ["O", 0.3636, 0.153, 0.779], ["O", 0.9611, 0.3025, 0.9096], ["O", 0.3717, 0.8587, 0.7231], ["Si", 0.1819, 0.8661, 0.866], ["Hf", 0.6037, 0.8995, 0.8015], ["O", 0.9663, 0.9686, 0.6661], ["O", 0.6994, 0.8523, 0.6672], ["O", 0.2996, 0.6552, 0.9605], ["O", 0.8428, 0.3949, 0.7163], ["O", 0.6489, 0.321, 0.9564], ["O", 0.8117, 0.1351, 0.9574], ["O", 0.3694, 0.5337, 0.8459], ["O", 0.1878, 0.8604, 0.9587], ["O", 0.3267, 0.1729, 0.9591], ["O", 0.1835, 0.8661, 0.9029], ["Hf", 0.5001, 0.0658, 0.8808], ["O", 0.5773, 0.8453, 0.8453], ["Hf", 0.2954, 0.7853, 0.9339], ["Hf", 0.8675, 0.0685, 0.7546], ["Hf", 0.7367, 0.8288, 0.8705], ["O", 0.3458, 0.7166, 0.6717], ["O", 0.7835, 0.9664, 0.9058], ["O", 0.0074, 0.5695, 0.6697], ["O", 0.0937, 0.3164, 0.8585], ["Hf", 0.0229, 0.827, 0.7532], ["O", 0.2107, 0.9753, 0.7315], ["Hf", 0.4805, 0.3248, 0.9312], ["O", 0.8718, 0.4193, 0.8534], ["O", 0.1016, 0.1067, 0.9029], ["O", 0.959, 0.8799, 0.7129]]}, "definitions": "The barrier for holes is the channel's valence edge less the insulator's, and that for electrons is the insulator's conduction edge less the channel's. By our own rule, the glass's valence edge passes over one filled level for every 20 anions, which in oxides usually puts it 0.2 to 0.7 eV under the highest, and with nitrogen can put it further. Its conduction edge passes over up to as many empty levels that are spread over fewer than ten atoms.", "run_times": ["r²SCAN and HSE06 on the channel's crystal (4 atoms): 11 s on 16 vCPUs (Intel Xeon).", "melt, quench and vibrations of the glass with PET-MAD, 6 runs (99 atoms): 1,576 to 2,757 s each on 4 vCPUs (AMD EPYC).", "r²SCAN relaxation of the glass in the DFT code, 6 runs (99 atoms): 158 to 299 s each on 16 vCPUs (AMD EPYC, Intel Xeon).", "levels of the glass in the DFT code, once with HSE06 and twice with dielectric-dependent PBE0, 6 runs (99 atoms): 419 to 753 s each on 16 vCPUs (AMD EPYC, Intel Xeon).", "melt and quench of the insulator on the channel with PET-MAD, 10 runs (285 atoms): 712 to 1,735 s each on 16 vCPUs (AMD EPYC, Intel Xeon).", "r²SCAN relaxation of the stack in the DFT code, 10 runs (375 atoms): 466 to 1,391 s each on 16 vCPUs (AMD EPYC, Intel Xeon)."]}